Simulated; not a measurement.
{"formula": "MgHfPdAu", "space_group": "F-43m", "property": "Mössbauer parameters", "of": {"nucleus": "197Au"}, "method": {"name": "r²SCAN", "program": "dft", "known_error": "In our tests on ten salts, and no alloy, its splittings missed the measured ones by 0.4 mm/s on average, and by as much where they were small."}, "notes": ["The parameters are for atoms at rest. They are calculated with harder PAW data than usual. Velocities are for the γ ray of 77.3 keV.", "The line was fitted to shifts from −1.47 to +2.45 mm/s, so one outside that range may be further off.", "The values leave out spin–orbit coupling."], "values": {"sites": {"Au": {"isomer_shift_mm_per_s": null, "quadrupole_splitting_mm_per_s": 0}}}, "structure": {"cell": {"a": 6.564}, "sites": [["Mg", "4a", 0, 0, 0], ["Hf", "4b", 0.5, 0.5, 0.5], ["Pd", "4c", 0.25, 0.25, 0.25], ["Au", "4d", 0.75, 0.75, 0.75]], "relaxed_in": "r²SCAN", "starting_structure": "a calculated one from the Alexandria database"}, "ground_state": {"method": "r²SCAN", "program": "dft", "energy_above_hull_meV_per_atom": 23, "magnetic_order": "none"}, "notes_on_the_results": {"notes": ["At Au the isomer shift comes out as +5.68 mm/s.", "By Löwdin's projections, Au's d orbitals hold 9.58 electrons. These counts move charge from anions to cations, so they compare only between sites with like neighbours, and to about 0.03 electron.", "The isomer shift is against a source in Pt, from the density at the nucleus by a straight line that is fitted to the measured shifts of 12 sites. It misses those by nearly a fifth of their range, so the shift isn't given as a value."]}, "run_times": {"this_property": ["r²SCAN single point with electric field gradients, 2 runs (4 atoms, 800 eV cutoff): 34 s (18×18×18 k-mesh) and 86 s (24×24×24 k-mesh) on 4 vCPUs (AMD EPYC).", "r²SCAN single point (4 atoms, 14×14×14 k-mesh): 17 s on 4 vCPUs (AMD EPYC).", "Together these used 9.1 vCPU-minutes."]}}